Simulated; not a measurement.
{"formula": "Ho2Te4O11", "space_group": "C2/c", "property": "effective masses", "method": {"name": "r²SCAN without spin–orbit coupling or phonons, as the bare bands' conductivity masses, averaged over each edge's carriers at 300 K", "program": "Our DFT code and BoltzTraP2 26.3.1", "known_error": "We have no test with 4f electrons in the core, and in our tests against HSE06 with spin–orbit coupling, r²SCAN's mean masses were 8% off for the electrons of 12 semiconductors and 13% off for the holes of nine, which were mostly too light."}, "notes": ["A carrier's mass is the harmonic mean over directions.", "The distance to the next band is the least at one k-point, among the states within 0.1 eV of the edge.", "Spin–orbit coupling on its heavy atoms can change the masses markedly.", "Real 4f levels, which are left out, can lie within the gap, and then take the place of a band edge.", "Coordinates of k are in the reciprocal axes of the conventional cell.", "The remaining notes are on the crystal's structure and ground state.", "Ho is calculated as trivalent, with its 4f electrons held in the core, so their moment and levels are left out. Its PAW file is pslibrary's, regenerated with an added f projector that was set by agreement with VASP.", "The gap in r²SCAN is usually too narrow, but the 4f levels that are left out, above all Pr's and Tb's, can really lie inside a wide gap, and make the real one narrower still.", "The ground state's values with spin–orbit coupling are our DFT code's without it, plus the changes that VASP finds in r²SCAN, since our DFT code can't add it with our PAW files that hold 4f electrons in the core."], "values": {"electron_mass_mₑ": 2.3, "electron_masses_by_direction_mₑ": {"at 8° from c": 1.7, "along b": 2.3, "at 8° from the normal to the bc plane": 4.1}, "electron_density_of_states_mass_mₑ": 4.6, "effective_density_of_conduction_states_at_300_K_per_cm3": 2.4e+20, "conduction_bottom_at": "near k = (1, 0.4, 0)", "distance_to_the_next_conduction_band_eV": 0.0, "hole_mass_mₑ": 2.4, "hole_masses_by_direction_mₑ": {"at 5° from c": 1.1, "along b": 5.4, "at 5° from the normal to the bc plane": 6.4}, "hole_density_of_states_mass_mₑ": 2.8, "effective_density_of_valence_states_at_300_K_per_cm3": 1.2e+20, "valence_top_at": "Γ", "distance_to_the_next_valence_band_eV": 0.14}, "structure": {"cell": {"a": 12.348, "b": 5.107, "c": 16.091, "beta": 105.7}, "sites": [["Ho", "8f", 0.1185, 0.2485, 0.0363], ["Te", "8f", 0.1213, 0.2202, 0.698], ["Te", "8f", 0.1285, 0.219, 0.3747], ["O", "4e", 0, 0.6513, 0.25], ["O", "8f", 0.0236, 0.0806, 0.5949], ["O", "8f", 0.0702, 0.3914, 0.4557], ["O", "8f", 0.1467, 0.4433, 0.1664], ["O", "8f", 0.208, 0.0461, 0.947], ["O", "8f", 0.2464, 0.0629, 0.6257]], "relaxed_in": "r²SCAN", "starting_structure": "a measured one from the Crystallography Open Database"}, "ground_state": {"method": "r²SCAN", "program": "our DFT code", "energy_above_hull_meV_per_atom": 0, "magnetic_order_without_4f_moments": "none"}, "run_times": {"this_property": ["Our DFT code, r²SCAN single point with band energies, 6 runs (34 atoms, 25 k-points): from 17 s (bands at 39 k-points) to 80 s (bands at 320 k-points) on 16 vCPUs (AMD EPYC), summing to 5.7 min.", "Our DFT code, r²SCAN single point with band energies (34 atoms, 25 k-points, bands at 1 k-point): 22 s on 4 vCPUs (AMD EPYC).", "BoltzTraP2, band interpolation and Boltzmann transport (34 atoms, 9 bands, 676 irreducible k-points): 23 s on 4 vCPUs (Intel Xeon).", "Together these used 94 vCPU-minutes."]}}